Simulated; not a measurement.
{"material": "bilayer TiSe₂", "family": "van der Waals bilayers", "design": {"layer": "TiSe2"}, "joint": "bilayer TiSe₂", "method": "Two layers in vacuum, at 0 K, with their atoms and lattice relaxed in r²SCAN+rVV10 (PAW, 500 eV, and 700 eV for the lattice). They are also pressed up to 1.2 Å closer and relaxed again, and the lower minimum is kept. Stiffnesses are those between the layers' centres of mass, with each plane of atoms free to move as a whole, and that for shear is the mean of two directions. The parted layers keep the joint's lattice. Where a crystal has two unlike gaps that alternate, only one is calculated. Band gaps are found on a k-mesh, where any spin–orbit shift is r²SCAN's, and any shift to HSE06 is interpolated from a mesh that may be coarser. Energies and forces have no spin–orbit coupling or dipole correction. No other stacking, magnetic order or charge-density wave is sought.", "check_against_measurements": {"summary": "Against the shear modes of few-layer graphene, hBN and 18 stacks of chalcogenides, measured by Raman scattering or pump and probe, the mean shear stiffness was 38% off in a change between two of them, and it met the check's bar only without Bi₂Te₃ (Zhao et al., 2014), which had been set aside beforehand. It was too low in every case, and by 26 to 62% in the tellurides, among them MnBi₂Te₄ (Bartram et al., 2022), the only magnet or ternary, and one crystal's softer direction was threefold off (Froehlicher et al., 2017). Against breathing modes the normal stiffness was too low in 17 of 20 crystals, and most of its error is from Bi₂Te₃ and MnBi₂Te₄, whose measurements others contradict. The gap was 0.15 Å wider on average than 26 bulk crystals' (Crystallography Open Database), or 0.08 Å without the four whose outermost atoms are pnictogens. The work of separation missed its bar, and at 0.19 J/m² off in a change did no better than predicting none.", "properties": {"shear stiffness": {"bar": "met", "least_change_taken_as_resolved": "40%"}, "normal stiffness": {"bar": "missed, with an error in a change of 76% on all 20 crystals, against a bar of 28%, and 104% for predicting no change", "least_change_taken_as_resolved": "80%"}, "gap between the layers": {"bar": "missed, with an error in a change of 0.33 Å, against a bar of 0.15, and 0.64 for predicting no change", "least_change_taken_as_resolved": "0.35 Å"}}, "failed": {"work of separation": "an error in a change of 0.19 J/m², against a bar of 0.10 and 0.19 for predicting no change"}}, "start": "The layers began as they lie in a measured crystal (the Crystallography Open Database's entry 1537860; Angewandte Chemie (German Edition) 60, 68, 1948). Their gap began at 3.00 Å. Once relaxed, they were pressed 1.2 Å closer and relaxed again, which led to the same energy, within 0.002 J/m².", "spins": "The calculation has no spin polarisation.", "k_mesh": [18, 18], "values": {"normal_stiffness_GPa_per_nm": 66.4, "breathing_mode_per_cm": 34.5, "breathing_mode_share_of_rigid_motion": 1.0, "shear_stiffness_GPa_per_nm": 22.3, "shear_modes_per_cm": [20.0, 20.0], "gap_between_outermost_nuclei_angstrom": 3.057, "nearest_atoms": "Se–Se", "nearest_distance_angstrom": 3.68, "work_of_separation_J_per_m2": 0.332, "rigid_pull_angstrom_and_J_per_m2": [[-0.3615, 0.066], [-0.1815, 0.0137], [-0.0015, 0.0], [0.1785, 0.0091], [0.3585, 0.0307], [0.5385, 0.058], [0.7185, 0.0871], [0.8985, 0.1154], [1.0785, 0.1417]], "one_layer_as_it_lies_in_the_joint": {"method": "HSE06 plus r²SCAN's spin–orbit shift", "band_gap_eV": 0}, "bilayer": {"method": "r²SCAN+rVV10 without spin–orbit coupling", "band_gap_eV": 0}}, "structure_before_relaxing": {"lattice_angstrom": [[3.548, 0.0, 0.0], [-1.774, 3.0727, 0.0], [0.0, 0.0, 25.92]], "symbols": ["Ti", "Se", "Se", "Ti", "Se", "Se"], "positions_angstrom": [[0.0, 0.0, 9.961], [1.774, 1.024, 8.461], [0.0, 2.048, 11.46], [0.0, 0.0, 15.959], [1.774, 1.024, 14.459], [0.0, 2.048, 17.458]], "layer": [0, 0, 0, 1, 1, 1]}, "structure": {"lattice_angstrom": [[3.5418, 0.0, 0.0], [-1.7709, 3.0673, 0.0], [0.0, 0.0, 25.92]], "symbols": ["Ti", "Se", "Se", "Ti", "Se", "Se"], "positions_angstrom": [[0.0, 0.0, 9.913], [1.771, 1.022, 8.387], [0.0, 2.045, 11.432], [0.0, 0.0, 16.009], [1.771, 1.022, 14.489], [0.0, 2.045, 17.534]], "layer": [0, 0, 0, 1, 1, 1]}, "run_times": ["r²SCAN+rVV10 relaxation of the lattice in the DFT code, 2 runs (6 atoms): 113 to 200 s each on 4 vCPUs (Intel Xeon).", "r²SCAN+rVV10 relaxation, 3 runs (3 to 6 atoms): 15 to 30 s each on 4 vCPUs (Intel Xeon).", "r²SCAN+rVV10 single points, 6 runs (6 atoms): 93 to 494 s each on 4 vCPUs (Intel Xeon).", "r²SCAN+rVV10 band edges, 3 runs (3 to 6 atoms): 3 to 4 s each on 16 vCPUs (AMD EPYC).", "r²SCAN spin–orbit band edges (3 atoms): 16 s on 16 vCPUs (Intel Xeon).", "HSE06 band edges (3 atoms): 26 s on 16 vCPUs (Intel Xeon)."]}